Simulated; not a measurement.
{"formula": "C", "space_group": "Fd-3m", "property": "the optical frequencies, with the atoms that move in each", "method": {"name": "lattice dynamics at Γ, starting from the crystal as relaxed in PBEsol", "program": "our DFT code", "run_in": "PBEsol", "as_run": ["Our DFT code calculated the vibrations at Γ by perturbation theory in PBEsol, for the relaxed crystal."], "in_general": "The harmonic frequencies at the zone centre of the primitive cell are calculated in the ground state's own method and magnetic order, for a metal or an insulator. They leave out the longitudinal shift, anharmonicity and the rest of the zone, so they can't show that a crystal is stable. Against 15 or more crystals' measurements, r²SCAN's and HSE06's highest frequency was typically 2 or 3% off, more if soft. Our DFT code gives the force constants, or VASP the forces on displaced atoms, from which our own scripts take them. The scripts impose the crystal's symmetry and the acoustic sum rule, and find the modes."}, "notes": ["Our DFT code calculated the vibrations at Γ by perturbation theory in PBEsol, for the relaxed crystal."], "values": {"lowest_optical_vibration_at_Γ_in_cm⁻¹": 1306, "highest_vibration_at_Γ_without_the_longitudinal_shift_in_cm⁻¹": 1306}, "structure": {"origin_choice": 2, "cell": {"a": 3.554}, "sites": [["C", "8a", 0.125, 0.125, 0.125]], "relaxed_in": "PBEsol", "starting_structure": "a measured one from the Crystallography Open Database"}, "notes_on_the_results": {"notes": ["Optical vibrations at Γ in cm⁻¹: 1306 (×3).", "The root mean square of all the frequencies at Γ, with the three acoustic ones as zero, is 924 cm⁻¹."]}, "run_times": {"this_calculation": ["Our DFT code, PBEsol DFPT Γ-point phonons with their ground state (2 atoms, 9×9×9 k-mesh): 2 s on 4 vCPUs (Intel Xeon)."]}}